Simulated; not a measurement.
{"formula": "La2MgTiO6", "space_group": "P2_1/c", "property": "point defect", "of": {"defect": "interstitial H"}, "method": {"name": "r²SCAN supercell at one k-point, searched from several starting structures in PBEsol, corrected for its size, and set against HSE06's band edges", "program": "VASP 6.6.1, with our DFT code for the band edges and the permittivity, and pydefect 0.10.1 for the correction", "known_error": "Hydrogen's levels were 0.07 eV from measured ones on average in eight semiconductors, though in wide gaps it came out deep where a shallow state is also seen; formation energies were 0.5 eV off for Schottky and Frenkel pairs, nearly all in halides, and a like calculation of neutral oxygen vacancies was 0.8 eV off."}, "notes": ["Charges from +1 to −1 were calculated, in a supercell of 80 atoms whose images lie 11.1 Å apart. There, at one mean-value k-point, away from Γ, VASP relaxed eleven defect structures with PBEsol, and then, with r²SCAN, the best at each charge that the defect held. A relaxation stops, often at its first step in the second functional, once it is predicted to gain under 4 meV more in the first or 8 meV in the second, and that gain is counted. One that runs out of steps may have up to 50 meV left. The size correction (after Kumagai and Oba) uses a static permittivity of 30 to 33 by axis.", "Only its likeliest places were calculated, so a lower one may have been missed. Only the nearest neighbours are listed, so longer bonds may be left out. In such a compound of Ti, HSE06's gap may be too wide as well as too narrow, and the levels' depths err with it. The edges' error also passes into the formation energies of charged states, and of those with a shallow or localised carrier.", "The remaining notes are on the crystal's structure and ground state.", "In a wide-gap oxide of Ti, V, Nb, Ta, Mo or W, the gap in r²SCAN is typically 0 to 15% below the measured edge of absorption, by our tests."], "caution": "Some of these results are doubtful; see the notes after them.", "structure": {"cell": {"a": 5.559, "b": 5.587, "c": 9.624, "beta": 125.19}, "sites": [["La", "4e", 0.2562, 0.032, 0.7495], ["Mg", "2a", 0, 0, 0], ["Ti", "2d", 0.5, 0, 0.5], ["O", "4e", 0.1795, 0.0172, 0.257], ["O", "4e", 0.2635, 0.7087, 0.0404], ["O", "4e", 0.3341, 0.2212, 0.0421]], "relaxed_in": "r²SCAN", "starting_structure": "a measured one from the Crystallography Open Database"}, "values": {"host_band_gap_eV": 4.94, "stable_charges": [1, -1], "further_charges_may_be_stable": true, "transition_levels": [{"charges": "+1/-1", "above_valence_band_eV": 4.05, "below_conduction_band_eV": 0.89}], "formation_energy_with_fermi_level_at_valence_band_top_eV": {"+1": -1.52, "-1": 6.58}, "formation_energy_with_fermi_level_in_mid_gap_eV": 0.95, "growth_for_these_energies": {"favours_the_defect": "most", "chemical_potentials_from_elements_at_0_K_eV": {"H": -0.71}, "in_equilibrium_with": ["H₂ gas at 1000 K and 1 bar"]}}, "ground_state": {"method": "r²SCAN", "program": "our DFT code", "energy_above_hull_meV_per_atom": 0, "magnetic_order": "none"}, "notes_on_the_results": {"notes": ["Aligned by the mean electrostatic potential, HSE06's valence-band top lies 0.71 eV below r²SCAN's, and its conduction-band bottom 0.55 eV above r²SCAN's, whose gap is 3.68 eV with the supercell's settings. Unless it is said below, a deep level stays put while those edges move, so its depth changes by that edge's shift.", "The level (+1/−1) takes more than one electron at once, but there the charge 0 lies 0.06 eV higher with its electron self-trapped (and its self-interaction taken out), so near that a negative U isn't shown.", "At a charge of +1, it has 1 O at 0.98 Å. At a charge of −1, it has 1 Ti at 1.77 Å, 2 O at 2.02 Å and 2 La at 2.21 to 2.30 Å.", "The following capture's numbers are only for information, and aren't settled, since one of its two states is never stable. At a charge of 0 the defect can capture a hole from the valence-band top, which frees 4.11 eV. The atoms then move, by 2.4 amu^½ Å in mass-weighted distance, and give 0.93 eV to phonons, so the emission peaks at 3.19 eV. Of that relaxation, 0.33 eV is the correction for the cell's size, mostly for the ions' polarisation beyond it. The motion and its forces are only those within the cell. By the forces that set off that motion, the phonons' mean energy is 73 meV, and so the Huang–Rhys factor is 13. That makes the band 0.61 eV wide at half its height in the cold, and 0.65 eV at 300 K. The two states' parabolas cross 2.7 eV up, which is the classical barrier to capture without light. Any error in HSE06's gap passes into these energies. This capture is at the level (+1/0), 4.11 eV above the valence-band top and 0.83 eV below the conduction-band bottom. That isn't among the levels above, since the state at a charge of 0 misses being stable by 0.06 eV where it comes nearest. In that state the electron traps itself. 82% of its orbital is on one Ti. The Ti's 6 bonds to O, of 1.84 to 2.23 Å, change by between −0.05 and +0.12 Å.", "With the Fermi level at the valence-band top, the formation energy is 2.59 eV at a charge of 0. By these runs that charge is never stable.", "H₂ is taken as no richer than at 1000 K and 1 bar, and all else is at 0 K. Steam and hydrogen's other gaseous compounds are counted only as solids at 0 K, so in a crystal that hydrogen reduces easily the true formation energy is higher. With the Fermi level less than 1.52 eV above the valence-band top its energy is below zero, so it would form until it had pushed the Fermi level back."]}, "run_times": {"this_property": ["Our DFT code, r²SCAN single point (20 atoms, 36 k-points): 18 s on 4 vCPUs (AMD EPYC).", "Our DFT code, HSE06 single point with band energies (20 atoms, 24 k-points, bands at 3 k-points): 62 s on 16 vCPUs (AMD EPYC).", "Our DFT code, r²SCAN single point with band energies (20 atoms, 72 k-points, bands at 4 k-points): 31 s on 4 vCPUs (AMD EPYC).", "Our DFT code, r²SCAN DFPT Γ-point phonons, permittivity and Born charges with their ground state (20 atoms, 36 k-points, further k-points of its own for the field's response): 52 s on 16 vCPUs (AMD EPYC).", "pydefect, finite-size charge corrections, 15 runs: 2 to 3 s each on 4 vCPUs (AMD EPYC), summing to 37 s.", "Its runs, timed or not, include those on the perfect crystal, and any on an element, but not those behind its hull of competing phases."]}}